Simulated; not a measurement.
{"step": "CCC* → C2* + C*", "face": "CoSi₂(110)", "about": "Part of a network of reactions for the thermal atomic layer deposition of CoSi2 on itself. The slab was cut from the crystal at rev-vdW-DF2's lattice (a = 5.349 Å), and is 7.6 Å thick, with its lowest 60% of atoms held and Co and Si outermost. In rev-vdW-DF2 its surface energy is 16% above that of the lowest face that was tried, (111), at chemical potentials midway between those of the film's equilibria with its two neighbouring solids. In rev-vdW-DF2's tests of this slab with Cl, CO and an adatom, a finer k-mesh than the energies' moved an energy of adsorption by up to 0.03 eV (1.8%), a wider cell (where the site was the same) by 0.02 eV (1.3%), and more held layers by 0.03 eV (1.8%), where the percentages are of those energies' mean size.", "method": "Plane-wave PAW DFT in our DFT code. rev-vdW-DF2 made the structures and vibrations, from starts that learned potentials proposed, and r²SCAN+rVV10, optB88-vdW and RPBE are single points on those structures. optB88-vdW is close kin to rev-vdW-DF2, so their agreement shows little, and RPBE has no dispersion, so it binds large fragments too weakly. A star marks what is adsorbed. Each fragment is alone in its cell on a clean face, where a film that grows is crowded and rough. Energies are electronic, with no zero-point energy unless they say so. The slab is Co30Si60, with its lowest 54 atoms held, in a cell of 1.21 nm² by 22.5 Å, with a dipole correction. Its k-mesh is 2×2 shifted for structures and 3×3 shifted for energies, which are extrapolated from a Gaussian smearing of 0.2 eV. Each energy had a search for lower electronic states. rev-vdW-DF2's also tested for a magnet, and the other methods have spin only where it found one. Wavenumbers are with the slab held still, so by the reduced mass the stretch of a bond to one of its atoms is too low, by up to about half where that atom is much the lighter. Reactants and products are each at their lowest found, and apart, from runs that aren't among those timed here. Atoms count as bonded within 1.22 times the sum of their covalent radii plus 0.1 Å, and hollows of different stacking aren't told apart.", "search": "The learned potential PET-MAD began 18 scans and 40 guesses with the bonds half made, and refined the lowest, which it also tried at 24 other places. Another learned potential climbed from 32 copies of the lowest tops. DFT tried 3 of the lowest paths, and a lower one may exist. Moves between sites and conformers are taken to be faster than the step. One calculator jumped between all these structures, which is the likely cause of any warning on its trajectory's energy.", "known_errors": ["Against 15 barriers of small molecules on Ru, Rh, Ir and NiAl, derived from measurements (three are those of functionals that match molecular beams, one of them RPBE), the mean absolute error was 0.41 eV (46% of the mean size) in rev-vdW-DF2, 0.50 (55%) in r²SCAN+rVV10, 0.35 (39%) in optB88-vdW and 0.16 (18%) in RPBE. On average rev-vdW-DF2 put the 7 from the gas 0.56 eV (77%) too low, the 5 splittings on the surface 0.29 eV (31%) too low and the 3 recombinations 0.28 eV (22%) too high. In rev-vdW-DF2, 29 differences between them of over 0.2 eV (0.87 on average) were 58% off, and 86% had the right sign. So rev-vdW-DF2 missed our pass mark (0.2 eV and 25%, with differences under 50% off and 85% right in sign). RPBE met it. Trends between faces are barely tested. No measured case had a halogen, a precursor or a large ligand, or was on Mo or a silicide.", "No measured case had B, Si, P, a bare cluster or a C–C scission, and the error in an energy of formation grows with each atom.", "A random 162 steps were searched again on PET-MAD alone, about three times as hard and from another seed. In rev-vdW-DF2 its top was over 0.1 eV lower (about 14% of a typical barrier) in 24, and that much higher in 11. Only 10 of the lower ones were converged saddles that lead to the products, and those were at most 0.5 eV lower.", "As a test of the program alone, VASP made r²SCAN+rVV10 single points on the same structures for 1099 steps of smaller fragments without spin. Its barriers differed from our DFT code's by a mean 0.004 eV (0.6% of their mean size), and by at most 0.03."], "outcome": "The top is a saddle that was converged on DFT's forces, with a negative curvature along its mode. DFT relaxations from its two sides gave the structures before and after it. Those could stop at 0.05 eV/Å, so either may be a shelf and no true minimum.", "top_above_the_reactants_eV": {"rev-vdW-DF2": 1.83, "r²SCAN+rVV10": 1.87, "optB88-vdW": 1.79, "RPBE": 1.89, "range": "0.10 eV, 5% of their mean size (0.08 eV without RPBE)"}, "reaction_energy_eV": {"rev-vdW-DF2": 0.55, "r²SCAN+rVV10": 0.35, "optB88-vdW": 0.49, "RPBE": 0.46, "range": "0.20 eV, 43% of their mean size (0.20 eV without RPBE)", "signs": "agree"}, "rates": {"about": "By transition-state theory, at kT/h over the highest in free energy of the top and the two sides, with no tunnelling, diffusion or count of equivalent paths. Where two fragments meet, a constant is per site, and is to be multiplied by both coverages. The adsorbate's atoms vibrate harmonically on a rigid slab, with imaginary modes and those under 50 cm⁻¹ raised to that, which understates the entropy of what is loosely bound.", "°C": [200, 300, 400], "forward": {"rev-vdW-DF2_zero_point_change_to_the_top_eV": -0.05, "rev-vdW-DF2_prefactor_over_the_top_at_300_°C_per_s": "6.5e+12", "log10_rate_constant_per_s": {"rev-vdW-DF2": [-6.3, -2.9, -0.5], "r²SCAN+rVV10": [-6.7, -3.2, -0.8], "optB88-vdW": [-5.8, -2.5, -0.2], "RPBE": [-6.8, -3.4, -0.9], "range": [1.0, 0.9, 0.7], "range_without_RPBE": [0.9, 0.7, 0.6]}}, "backward": {"rev-vdW-DF2_zero_point_change_to_the_top_eV": -0.04, "rev-vdW-DF2_prefactor_over_the_top_at_300_°C_per_s": "8.6e+12", "log10_rate_constant_per_s": {"rev-vdW-DF2": [-0.4, 2.0, 3.6], "r²SCAN+rVV10": [-2.9, -0.1, 1.9], "optB88-vdW": [-0.5, 1.9, 3.5], "RPBE": [-1.9, 0.7, 2.6], "range": [2.5, 2.1, 1.7], "range_without_RPBE": [2.5, 2.1, 1.7]}}}, "in_rev-vdW-DF2": {"apart": {"CCC*": "C to 1 Co and 1 Si (×2)", "C*": "C to 2 Co and 2 Si", "C2*": "C to 1 Co and 1 Si (×2)"}, "along_the_path": {"before": {"eV_against_the_top_on_the_structures_mesh": -1.64, "parting_C1–C2_Å": 1.42, "bonded": "C to 2 Si (×2); C to 1 Co"}, "top": {"eV_against_the_top_on_the_structures_mesh": 0.0, "parting_C1–C2_Å": 2.22, "bonded": "C to 1 Co and 2 Si; C to 1 Co and 1 Si; C to 2 Si"}, "after": {"eV_against_the_top_on_the_structures_mesh": -0.24, "parting_C1–C2_Å": 2.93, "bonded": "C to 1 Co and 2 Si; C to 1 Co and 1 Si; C to 2 Si"}}, "at_the_top": {"bonds_to_the_slab_Å": {"C1–Si(s)": [1.75, 1.76], "C1–Co(s)": [2.12], "C2–Co(s)": [1.91], "C2–Si(s)": [2.07], "C3–Si(s)": [1.88, 1.95]}, "own_bonds_Å": {"C2–C3": 1.32}, "bader_charge_e": -3.34, "bader_charges_e": {"C1": -1.74, "C2": -0.45, "C3": -1.14}, "work_function_eV": {"clean": 5.09, "with_it": 5.21}, "d_band_centre_of_the_bonded_atoms_when_clean_eV": -1.32, "largest_move_of_a_slab_atom_Å": 0.4, "wavenumbers_cm-1": "370i 252 294 399 436 468 502 1001 1468", "structure_Å": "C1 0.00 0.00 0.38; C2 -0.30 -2.12 0.96; C3 0.89 -2.70 1.02; Co(s) -0.07 0.13 -1.74; Si(s) -1.70 -0.20 0.02; Si(s) 1.55 0.74 -0.04; Co(s) -1.97 -2.45 0.08; Si(s) -0.15 -3.89 -0.12; Si(s) 2.50 -2.77 0.04"}}, "run_times": ["a search for a fragment's poses with the learned potential PET-MAD (93 atoms): 603 s on 16 vCPUs (Intel Xeon).", "a search for a step's saddles with the learned potential PET-MAD (93 atoms): 1,158 s on 16 vCPUs (AMD EPYC).", "rev-vdW-DF2 search for a saddle and its ends in our DFT code, with the learned potential PET-MAD choosing the steps, 2 runs (93 atoms): 349 to 716 s each on 16 vCPUs (AMD EPYC).", "rev-vdW-DF2 relaxation of a slab in our DFT code (90 atoms): 25 s on 16 vCPUs (AMD EPYC).", "rev-vdW-DF2 single point on a slab in our DFT code, with a search for lower electronic states, 3 runs (90 to 93 atoms): 28 to 239 s each on 16 vCPUs (AMD EPYC).", "r²SCAN+rVV10 single point on a slab in our DFT code, with a search for lower electronic states, 2 runs (90 to 93 atoms): 210 to 234 s each on 16 vCPUs (AMD EPYC, Intel Xeon).", "optB88-vdW single point on a slab in our DFT code, with a search for lower electronic states, 2 runs (90 to 93 atoms): 46 to 94 s each on 16 vCPUs (Intel Xeon).", "RPBE single point on a slab in our DFT code, with a search for lower electronic states, 2 runs (90 to 93 atoms): 47 to 50 s each on 16 vCPUs (Intel Xeon).", "searches for saddles and their ends with a learned potential, and not DFT (93 atoms): 20 s on one shared H100.", "rev-vdW-DF2 force constants of an adsorbate by finite differences in our DFT code (93 atoms): 730 s on 16 vCPUs (Intel Xeon)."]}